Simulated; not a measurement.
{"formula": "Sc2Se3", "space_group": "Fddd", "property": "point defect", "of": {"defect": "F on Se's site", "site": ["Se", "32h", 0.1198, 0.3722, 0.2066]}, "method": {"name": "HSE06 supercell at one k-point, with the atoms held where r²SCAN left them after a search in PBEsol, and corrected for its size", "program": "VASP 6.6.1, with our DFT code for the band gap and the permittivities, and pydefect 0.10.1 for the correction", "known_error": "Twenty donors' levels were 0.13 eV from measured ones on average, but the eight deeper than 0.1 eV were 0.3 off and the worst 1.2."}, "notes": ["Charges from +1 to −1 were calculated, in a supercell of 60 atoms whose images lie 10.9 Å apart. There, at one mean-value k-point, away from Γ, VASP relaxed nine defect structures with PBEsol, and then, with r²SCAN, the best at each charge that the defect held. A relaxation stops, often at its first step in the second functional, once it is predicted to gain under 4 meV more in the first or 8 meV in the second, and that gain is counted. One that runs out of steps may have up to 50 meV left. The size correction (after Kumagai and Oba) uses a static permittivity of 21 to 22 by axis. Of two sites it is on the one that is lowest at a charge of +1, by 0.04 eV in PBEsol. Its other charges were started only there, and on another site its levels may differ.", "Only the nearest neighbours are listed, so longer bonds may be left out.", "A shallow level's depth isn't the hybrid's own, since the model takes its mass and permittivity from the study in r²SCAN."], "caution": "Some of these results are doubtful; see the notes after them.", "structure": {"origin_choice": 2, "cell": {"a": 7.724, "b": 10.88, "c": 23.077}, "sites": [["Sc", "16g", 0.125, 0.125, 0.042], ["Sc", "16g", 0.125, 0.125, 0.3762], ["Se", "16e", 0.3704, 0.125, 0.125], ["Se", "32h", 0.1198, 0.3722, 0.2066]], "relaxed_in": "r²SCAN", "starting_structure": "a calculated one from the Materials Project"}, "values": {"host_band_gap_eV": 1.46, "stable_charges": [1, 0], "further_charges_may_be_stable": true, "transition_levels": [{"charges": "+1/0", "above_valence_band_eV": 1.44, "below_conduction_band_eV": 0.02, "kind": "shallow donor"}]}, "ground_state": {"method": "r²SCAN", "program": "our DFT code", "energy_above_hull_meV_per_atom": 0, "magnetic_order": "none"}, "notes_on_the_results": {"notes": ["VASP then ran HSE06 on two of the defect's structures and on the perfect cell, with the atoms held. Those are the states that were stable in r²SCAN or might become so, and the hybrid hasn't tested any other charge. The valence-band top is the perfect cell's highest level, moved by r²SCAN's step from its k-point to the true top, and the gap of 1.5 eV is HSE06's by our DFT code.", "As the Fermi level rises through the gap, the defect's charge goes from +1 to 0. (+1/0) is shallow: no deeper state of its electron was found, and a hydrogen-like model with a calculated band mass of 0.52 free-electron masses binds it by roughly 0.016 eV. No negative state was found to be stable in the gap.", "Counting from the valence-band top, the study from r²SCAN's energies, in the same gap, has (+1/0) shallow, about 0.016 eV from the conduction-band bottom by a hydrogen-like model.", "At a charge of +1, it has 2 Sc at 2.15 Å, where Se had 4 Sc at 2.69 to 2.73 Å (of which 2 Sc are now 2.96 to 3.15 Å away), and lies 0.7 Å off the site.", "In HSE06 some of the charge is in a band at a charge of 0, so that state is left out.", "At a charge of −1 the extra electrons spread widely from each of the search's usual starting structures that settled in PBEsol, whose conduction band lies too low. So four distorted starting structures were relaxed again at a k-point where that band lies 0.21 eV higher. None gave a settled structure with those electrons localised in the gap. A DX centre isn't ruled out.", "These further numbers aren't settled. A state at a charge of 0 isn't counted, since some of the charge is in a band. If it is counted, then by HSE06's own states, at +1 and 0, (+1/0) lies 0.22 eV inside the conduction band. The energy of so spread an electron depends on the cell. At its one k-point, the perfect crystal's lowest empty level lies 0.36 eV above the conduction-band bottom, and the electron gains up to 0.09 eV by exchange with itself.", "The remaining notes are on the crystal's structure and ground state.", "At its size, the gap in r²SCAN is typically 20 to 40% too narrow, by our tests, and can be under half the real one."]}, "run_times": {"this_property": ["Our DFT code, r²SCAN single point (20 atoms, 25 k-points): 17 s on 4 vCPUs (Intel Xeon Platinum 8488C).", "Our DFT code, HSE06 single point (20 atoms, 32 k-points): 48 min on 32 vCPUs (AMD EPYC).", "Our DFT code, r²SCAN single point with band energies (20 atoms, 63 k-points, bands at 4 k-points): 27 s on 4 vCPUs (AMD EPYC).", "Our DFT code, r²SCAN DFPT Γ-point phonons, permittivity and Born charges with their ground state (20 atoms, 48 k-points, further k-points of its own for the field's response): 8 s on one H100 GPU.", "pydefect, finite-size charge corrections, 9 runs: 2 to 3 s each on 4 vCPUs (AMD EPYC), summing to 26 s.", "Its runs, timed or not, include those on the perfect crystal, and the semilocal search for the defect's structures."]}}